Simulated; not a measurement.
{"formula": "YbCrTeO6", "space_group": "P-31c", "property": "a calculation that gave no result", "of": {"calculation": "harmonic phonons", "settings": {"functional": "r2SCAN+U", "listed": true}}, "method": {"name": "harmonic phonons, for the crystal as relaxed in r²SCAN+U (U = 1 eV on Cr)", "program": "dft"}, "notes": ["The remaining notes are on the crystal's structure and ground state.", "r²SCAN binds trivalent Yb too weakly, by about 0.6 eV for each Yb atom beyond its usual error, and divalent YbCl₂ by 0.4, in our tests against measurement. It also puts Yb's filled 4f levels too high, which narrows the gap of a compound of divalent Yb or closes it.", "Beside the open 4f shell of trivalent Ce, Eu or Yb, the gap in r²SCAN+U usually opens at the 4f levels, and was 4 to 8 times too narrow in our tests on five oxides.", "r²SCAN+U can choose the wrong magnetic order, or give one to a crystal that really has none."], "caution": "The crystal's structure or ground state is in some doubt; see the notes after the results.", "structure": {"cell": {"a": 5.104, "c": 9.589}, "sites": [["Yb", "2b", 0, 0, 0], ["Cr", "2c", "1/3", "2/3", 0.25], ["Te", "2d", "2/3", "1/3", 0.25], ["O", "12i", -0.0079, 0.3554, 0.139]], "relaxed_in": "r²SCAN+U (U = 1 eV on Cr)", "starting_structure": "a calculated one from the Open Quantum Materials Database"}, "ground_state": {"method": "r²SCAN+U", "program": "dft", "energy_above_hull_meV_per_atom": 0, "magnetic_order": "antiferromagnetic", "kind_of_order_is_decided_in_this_method": false}, "notes_on_the_results": {"notes": ["No spectrum is given, since one of its calculations didn't finish.", "The remaining notes are on the crystal's structure and ground state.", "The magnetic order is undecided, since the states that were compared may fill their orbitals differently.", "The ground state's band edges weren't searched for again with spin–orbit coupling, so its gap with that may be too wide."]}, "run_times": {"this_calculation": ["r²SCAN+U single point, with its SCF unconverged, 53 runs (spin-polarised): from 11 min (36 atoms, 128 k-points) to 3.3 h (72 atoms, 64 k-points) on 16 vCPUs (AMD EPYC), summing to 40 h.", "r²SCAN+U single point (36 atoms, 128 k-points, spin-polarised): 10 min on 16 vCPUs (AMD EPYC).", "r²SCAN+U single point, 2 runs (36 atoms, 128 k-points, spin-polarised): 34 to 56 min each on 32 vCPUs (Intel Xeon).", "r²SCAN+U single point, unfinished (72 atoms, 64 k-points, spin-polarised): 5.0 h on 16 vCPUs (AMD EPYC).", "Together these used 767 vCPU-hours."]}}